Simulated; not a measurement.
{"formula": "BaTa6O16", "space_group": "Amm2", "property": "quasiparticle band gap", "method": {"name": "G₀W₀ from r²SCAN, without phonons or spin–orbit coupling, but for the values that name the coupling", "program": "dft", "known_error": "In our tests on 47 oxides of early transition metals, G₀W₀ from r²SCAN was nearly always too wide: by 0.3 eV on average against ten band gaps, and by 1.2 against 37 edges of absorption. With Ti, V or Cr that is probably partly because our basis is incomplete."}, "notes": ["For the gap with spin–orbit coupling, each band edge is moved as the coupling moves it in r²SCAN.", "Excitons absorb light below this gap: by some tens of meV in a covalent semiconductor, by up to several tenths of an eV in an oxide, and by 1 to 4 eV where molecular ions or separate groups, such as NO₂⁻ or VO₄³⁻, hold them.", "The DFT code gives the quasiparticle levels, and our own scripts extrapolate them in plane waves and k-points and interpolate them onto a denser mesh of k-points.", "Coordinates of k are in the reciprocal axes of the conventional cell."], "values": {"band_gap_eV": 3.99, "gap_type": "indirect", "valence_top_at": "zone-boundary point k = (0.5, 0, 1)", "conduction_bottom_at": "zone-boundary point k = (0, 0.5, 0.5)", "least_direct_gap_eV": 4.72, "least_direct_gap_at": "zone-boundary point k = (0, 0.5, 0.5)", "numerical_error_eV": 0.08, "quasiparticle_weight_at_valence_top": 0.75, "quasiparticle_weight_at_conduction_bottom": 0.81, "gap_between_the_same_states_in_r²SCAN_eV": 2.75, "gap_between_the_same_states_with_bare_exchange_eV": 12.7, "band_gap_with_spin_orbit_eV": 3.97, "least_direct_gap_with_spin_orbit_eV": 4.69}, "structure": {"cell": {"a": 3.882, "b": 10.283, "c": 15.124}, "sites": [["Ba", "2a", 0, 0, -0.0001], ["Ta", "2b", 0.5, 0, 0.1943], ["Ta", "2b", 0.5, 0, 0.4074], ["Ta", "4e", 0.5, 0.1852, 0.5848], ["Ta", "4e", 0.5, 0.1858, 0.8334], ["O", "2a", 0, 0, 0.1856], ["O", "2a", 0, 0, 0.4032], ["O", "2b", 0.5, 0, 0.5427], ["O", "2b", 0.5, 0, 0.8777], ["O", "4d", 0, 0.1763, 0.8515], ["O", "4d", 0, 0.1908, 0.5812], ["O", "4e", 0.5, 0.1225, 0.2944], ["O", "4e", 0.5, 0.1269, 0.0951], ["O", "4e", 0.5, 0.1504, 0.7112], ["O", "4e", 0.5, 0.1983, 0.4473]], "relaxed_in": "r²SCAN", "starting_structure": "a calculated one from the Materials Project"}, "ground_state": {"method": "r²SCAN", "program": "dft", "energy_above_hull_meV_per_atom": 7, "band_gap_eV": 2.75, "band_gap_with_spin_orbit_eV": 2.73, "magnetic_order": "none"}, "notes_on_the_results": {"notes": ["On 24 k-points, with the screening and the empty bands cut off at 100 eV, G₀W₀'s gap is an unconverged 3.61 eV. Extrapolating the mesh, from 12 and 24 points, changes that by 0.00 eV. Extrapolating the basis, by runs with harder PAW files and cutoffs of up to 260 eV on a coarser mesh, and by a remainder that is fitted to higher cutoffs in small cells, changes it by +0.38 eV. The numerical error is about ±0.08 eV, mostly from the basis."]}, "run_times": {"this_property": ["G₀W₀@r²SCAN quasiparticle energies with their ground state, 4 runs (23 atoms): from 21 s (2 k-points, 777 bands, 100 eV screening cutoff) to 1.8 min (12 k-points, 777 bands, 100 eV screening cutoff) on 4 vCPUs (AMD EPYC), summing to 4.2 min.", "G₀W₀@r²SCAN quasiparticle energies with their ground state, 2 runs (23 atoms): 55 s (2 k-points, 3,008 bands, 260 eV screening cutoff) and 74 s (24 k-points, 777 bands, 100 eV screening cutoff) on 16 vCPUs (AMD EPYC).", "r²SCAN single point with band energies (23 atoms, 40 k-points, bands at 10 k-points): 29 s on 4 vCPUs (Intel Xeon Platinum 8488C).", "r²SCAN+SOC single point with band energies (23 atoms, 40 k-points, with a search for the band edges over many further k-points): 31 s on 16 vCPUs (AMD EPYC).", "Together these used 61 vCPU-minutes."]}}